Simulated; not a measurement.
{"formula": "Nb4AlC3", "space_group": "P6_3/mmc", "property": "vacancy", "of": {"defect": "C vacancy", "site": ["C", "2a", 0, 0, 0], "charge": 0}, "method": {"name": "r²SCAN supercell, relaxed in a fixed cell", "program": "dft", "known_error": "In 25 pure metals the vacancy's energy was 0.3 eV from the measured one on average and up to 1.1 eV off; no alloy or metallic compound was checked, and of magnetic compounds only two oxides, whose O vacancies were 0.3 and 0.9 eV too high."}, "notes": ["It is in a supercell of 112 atoms that repeats every 8.3 Å.", "In the compound the chemical potential of C is at most its element's, and wherever it is lower, the vacancy costs less by as much.", "An element's sites are numbered in the order in which the structure lists them."], "structure": {"cell": {"a": 3.142, "c": 24.278}, "sites": [["Nb", "4e", 0, 0, 0.157], ["Nb", "4f", "1/3", "2/3", 0.0551], ["Al", "2c", "1/3", "2/3", 0.25], ["C", "2a", 0, 0, 0], ["C", "4f", "1/3", "2/3", 0.6083]], "relaxed_in": "r²SCAN", "starting_structure": "a calculated one from the Materials Project"}, "values": {"formation_energy_with_its_atom_put_in_its_element_eV": 0.54, "the_same_with_no_atom_moved_eV": 0.88, "element_as": "graphite (space group P6_3/mmc)", "change_of_net_moment_muB": 0.0}, "ground_state": {"method": "r²SCAN", "program": "dft", "energy_above_hull_meV_per_atom": 10, "magnetic_order": "none"}, "notes_on_the_results": {"notes": ["Of the sites that DFT relaxed, the cheapest is C1.", "Relaxing moves the nearest atoms: 6 Nb by 0.06 Å outwards on average.", "A learned potential (PET-OMat) gave DFT its first guesses, and found no other low minimum by pushing the atoms around this vacancy. Also relaxed: C2, 0.74 eV higher (its largest move is Al's 0.05 Å). That comparison is only on the relaxation's coarser k-points."]}, "run_times": {"this_property": ["Choice of a supercell: 1 s on 16 vCPUs (Intel Xeon).", "The learned potential PET-OMat, relaxations of a supercell with a vacancy (111 atoms, 2 defect positions): 39 s on 16 vCPUs (AMD EPYC).", "r²SCAN relaxation in a fixed cell, 3 runs (32 k-points): from 65 s (111 atoms, 5 steps) to 2.1 min (111 atoms, 6 steps) on 16 vCPUs (AMD EPYC), summing to 4.5 min.", "r²SCAN single point, 9 runs: from 22 s (16 atoms, 224 k-points) to 2.5 min (111 atoms, 32 k-points, spin-polarised) on 16 vCPUs (AMD EPYC), summing to 13 min.", "Together these used 4.9 vCPU-hours.", "Its runs, timed or not, include those on the perfect crystal, but not any shared ones behind its element's energy."]}}